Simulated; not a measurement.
{"formula": "CaYMo2O8", "space_group": "I-4", "property": "electric field gradients and quadrupole couplings", "method": {"name": "r²SCAN+U (U = 2.7 eV on Mo)", "program": "dft", "known_error": "In our tests on 74 crystals, none a known magnet or with a U, 83 quadrupole couplings lay typically 10% from the measured ones, but small ones can be far off, and in four salts with nearly degenerate d orbitals Fe's Mössbauer splittings were mostly 1.6 to 3 times too large."}, "notes": ["The gradients are for atoms at rest. Vzz is the tensor's principal value of largest size. A coupling is the size of eQVzz/h, for the isotope's tabulated quadrupole moment Q (Stone, IAEA, INDC(NDS)-0833, 2021). A site's number counts its element's sites in the structure's order.", "The gradients are those of the magnetic state, whose order, uneven filling of the orbitals or slight distortion can give a site a gradient or an asymmetry that the structure's symmetry forbids. Where it makes a site's atoms differ, the largest is given. An NQR line leaves out the hyperfine field of that order, which would split it.", "The remaining notes are on the crystal's structure and ground state.", "The gap in r²SCAN+U may be too narrow, but a U on Mo or W can also open a gap in a crystal that is really a metal.", "r²SCAN+U can choose the wrong magnetic order, or give one to a crystal that really has none.", "A U can give moments to a compound with one d electron that really has none, as it does the metal SrVO₃, and VO₂, whose ions really pair."], "caution": "Some of these results are doubtful; see the notes after them.", "structure": {"cell": {"a": 5.195, "c": 11.231}, "sites": [["Ca", "2a", 0, 0, 0], ["Y", "2c", 0, 0.5, 0.25], ["Mo", "2b", 0, 0, 0.5], ["Mo", "2d", 0, 0.5, 0.75], ["O", "8g", 0.1589, 0.2414, 0.4148], ["O", "8g", 0.1729, 0.7568, 0.8311]], "relaxed_in": "r²SCAN+U (U = 2.7 eV on Mo)", "starting_structure": "a calculated one from the Alexandria database"}, "values": {"sites": {"Ca": {"Vzz_1e21_V_per_m2": -1.43, "asymmetry": 0.0, "isotope": "43Ca", "quadrupole_coupling_size_MHz": 1.41, "highest_NQR_line_MHz": 0.301}, "Y": {"Vzz_1e21_V_per_m2": 3.25, "asymmetry": 0.0}, "Mo1": {"Vzz_1e21_V_per_m2": 6.71, "asymmetry": 0.0, "isotope": "95Mo", "quadrupole_coupling_size_MHz": 3.57, "highest_NQR_line_MHz": 1.07}, "Mo2": {"Vzz_1e21_V_per_m2": -2.15, "asymmetry": 0.01, "isotope": "95Mo", "quadrupole_coupling_size_MHz": 1.14, "highest_NQR_line_MHz": 0.343}, "O1": {"Vzz_1e21_V_per_m2": 3.11, "asymmetry": 0.23, "Vzz_axis": "towards a neighbouring Mo", "isotope": "17O", "quadrupole_coupling_size_MHz": 1.93, "highest_NQR_line_MHz": 0.572}, "O2": {"Vzz_1e21_V_per_m2": 4.07, "asymmetry": 0.8, "Vzz_axis": "towards a neighbouring Mo", "isotope": "17O", "quadrupole_coupling_size_MHz": 2.52, "highest_NQR_line_MHz": 0.689}}}, "ground_state": {"method": "r²SCAN+U", "program": "dft", "energy_above_hull_meV_per_atom": 28, "magnetic_order": "antiferromagnetic"}, "notes_on_the_results": {"notes": ["By Löwdin's projections, O1's p orbital along the axis of Vzz holds 1.54 electrons, and the two across it 1.66 each on average; O2's p orbital along the axis of Vzz holds 1.55 electrons, and the two across it 1.69 each on average. These counts move charge from anions to cations, so they compare only between sites with like neighbours, and to about 0.03 electron. In our tests an imbalance of under 0.2 electron followed the gradient poorly.", "Where the asymmetry is near 1, Vzz's sign and axis say little.", "The remaining notes are on the crystal's structure and ground state.", "The electrons with a U may settle in several states, and this is the lowest that a search found in this cell."]}, "run_times": {"this_property": ["r²SCAN+U single point with electric field gradients (24 atoms, 128 k-points, spin-polarised): 73 s on 16 vCPUs (AMD EPYC).", "r²SCAN+U single point (24 atoms, 128 k-points, spin-polarised): 83 s on 16 vCPUs (AMD EPYC).", "Together these used 42 vCPU-minutes."]}}